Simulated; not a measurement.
{"formula": "BaThBr6", "space_group": "Pmma", "property": "Seebeck coefficient against doping and temperature", "of": {"carriers": "electrons"}, "method": {"name": "Boltzmann equation at a constant relaxation time, on HSE06's bands with spin–orbit coupling", "program": "The DFT code and BoltzTraP2 26.3.1", "known_error": "In our only tests with gaps over 1 eV in r²SCAN, on three oxides and TiCoSb, whose gaps reach 2.2 eV, it fell short of all 14 measured coefficients, typically by a third. Our tests had bands that were fitted to HSE06's levels at fewer k-points. Our checks add no k-points between the lines that a note describes, so a value can occasionally be off by several times what they show, above all where many bands cross near an edge, as in a supercell."}, "notes": ["Each mass is that of one parabolic band with as many electrons and the same conductivity or Seebeck coefficient.", "The values without an axis are for grains of all orientations side by side.", "While one sign of carrier conducts, the coefficient depends on how the relaxation time changes with energy, and not on its length. The second set of values has scattering in proportion to the density of states, which in doped crystals missed measurements by more, nearly always falling short, and sometimes had the wrong sign.", "The highest power factor is sought among the dopings of 10¹⁷ to 10²¹ per cm³ that give the coefficient the carriers' own sign, and leave the Fermi level within 0.5 eV of the gap.", "Doping only moves the Fermi level in the static crystal's bands, which is crude at 10²¹ per cm³. Phonon drag and polarons are left out, and whether the crystal can be so doped or so heated isn't calculated.", "The remaining notes are on the crystal's structure and ground state.", "The gap of a halide in r²SCAN+rVV10 is typically 25 to 35% too narrow, by our tests.", "With spin–orbit coupling a gap in r²SCAN+rVV10 is usually too narrow, so it needn't be nearer the real one than the gap without."], "values": {"net_doping_per_cm3": [1e+18, 1e+19, 1e+20, 1e+21], "seebeck_coefficient_microvolt_per_K": {"300 K": [-563, -366, -181, -42], "600 K": [-674, -476, -280, -97], "900 K": [-734, -536, -338, -147]}, "seebeck_coefficient_with_scattering_by_density_of_states_microvolt_per_K": {"300 K": [-496, -299, -111, 50], "600 K": [-610, -412, -215, -23], "900 K": [-674, -476, -278, -80]}, "seebeck_coefficient_by_axis_microvolt_per_K": {"a": {"300 K": [-579, -382, -199, -57], "600 K": [-684, -485, -289, -100], "900 K": [-730, -532, -334, -135]}, "b": {"300 K": [-551, -354, -166, -14], "600 K": [-666, -468, -273, -100], "900 K": [-752, -553, -357, -180]}, "c": {"300 K": [-556, -359, -173, -41], "600 K": [-666, -468, -272, -88], "900 K": [-719, -520, -322, -126]}}, "conductivity_over_relaxation_time_1e18_per_ohm_m_s": {"300 K": [0.01, 0.1, 0.88, 3.6], "600 K": [0.0037, 0.037, 0.34, 2.1], "900 K": [0.0018, 0.018, 0.18, 1.3]}, "conductivity_over_relaxation_time_by_axis_1e18_per_ohm_m_s": {"a": {"300 K": [0.012, 0.12, 1.1, 5.4], "600 K": [0.0048, 0.048, 0.46, 3.0], "900 K": [0.0024, 0.024, 0.24, 1.8]}, "b": {"300 K": [0.011, 0.1, 0.87, 2.7], "600 K": [0.0034, 0.034, 0.31, 1.7], "900 K": [0.0017, 0.017, 0.16, 1.2]}, "c": {"300 K": [0.0086, 0.085, 0.71, 2.7], "600 K": [0.0029, 0.029, 0.27, 1.6], "900 K": [0.0014, 0.014, 0.13, 0.94]}}, "fermi_level_above_the_conduction_band_bottom_eV": {"300 K": [-0.11, -0.05, 0.02, 0.11], "600 K": [-0.31, -0.19, -0.07, 0.06], "900 K": [-0.54, -0.36, -0.18, 0.01]}, "conductivity_mass_in_electron_masses": {"300 K": [2.7, 2.8, 3.2, 7.8], "600 K": [7.6, 7.7, 8.2, 13], "900 K": [15, 15, 16, 21]}, "seebeck_mass_in_electron_masses": {"300 K": [1.7, 1.7, 1.8, 1.4], "600 K": [2.0, 2.0, 2.0, 1.7], "900 K": [2.1, 2.1, 2.1, 2.0]}, "highest_power_factor_over_relaxation_time_1e10_W_per_m_K2_s": {"300 K": 2.9, "600 K": 3.3, "900 K": 3.2}, "doping_at_that_power_factor_per_cm3": {"300 K": 1e+20, "600 K": 3e+20, "900 K": 5e+20}, "seebeck_coefficient_at_that_power_factor_microvolt_per_K": {"300 K": -173, "600 K": -195, "900 K": -200}, "gap_of_these_bands_eV": 3.87}, "structure": {"cell": {"a": 9.434, "b": 4.545, "c": 11.584}, "sites": [["Ba", "2e", 0.25, 0, 0.2472], ["Th", "2f", 0.25, 0.5, 0.7682], ["Br", "2e", 0.25, 0, 0.5899], ["Br", "2f", 0.25, 0.5, 0.0405], ["Br", "4i", 0.0717, 0, 0.8622], ["Br", "4j", 0.0366, 0.5, 0.3497]], "relaxed_in": "r²SCAN+rVV10", "starting_structure": "a calculated one from the Materials Project"}, "ground_state": {"method": "r²SCAN+rVV10", "program": "dft", "energy_above_hull_meV_per_atom": 45, "magnetic_order": "none"}, "notes_on_the_results": {"notes": ["HSE06's levels were calculated at every k-point. A rough fit to them, from r²SCAN's bands, served only to choose the first of those k-points.", "The bands have a gap of 3.87 eV, against a gap of 2.80 eV in r²SCAN with spin–orbit coupling. HSE06 places f bands only roughly, so these results would be unreliable if the narrow f bands of Th lay near a band edge, which this calculation doesn't tell.", "Within 0.3 eV of their bottom, the conduction bands have minima at Γ (one valley), at the zone-boundary point k = (0.5, 0.5, 0.5) (one valley, 0.18 eV higher), at the zone-boundary point k = (0.5, 0, 0.5) (one valley, 0.18 eV higher) and at a point near k = (0.21, 0.2, 0.44) (2 valleys, 0.30 eV higher). Here k is in the reciprocal axes of the conventional cell. Valleys with a barrier of under 15 meV between them count as one. Where two bands cross, the interpolation can make the crossing look like a valley.", "The sums count the calculated bands' states within 1.2 eV of the band edges, with BoltzTraP2's limit on the Fermi function's argument (fd._FD_XMAX) set to 60. For the second set, our script finds the mean squared velocity at each energy in bins of 0.005 meV, on up to eight randomly shifted k-meshes.", "BoltzTraP2 interpolated the bands from 252 k-points that symmetry leaves distinct, and misses further points near the edges by about 1 meV. The crystal's lattice planes lie up to 11.6 Å apart, so each k-point near a band edge was put on a line of 16 across the zone, at right angles to those planes. As a check, the sums were repeated with lines of half as many, and with a Fourier series that is smoother from one line to the next, each time with other random shifts. That changes the given tables of Seebeck coefficients and conductivities by 1% or less, with a coefficient's size taken as at least 86 μV/K and at most 500."]}, "run_times": {"this_property": ["r²SCAN single point, 2 runs (16 atoms): 12 s (20 k-points) and 25 s (84 k-points) on 4 vCPUs (AMD EPYC).", "r²SCAN single point with band energies, 2 runs (16 atoms, 20 k-points): 8 s (bands at 26 k-points) and 18 s (bands at 55 k-points) on 16 vCPUs (AMD EPYC).", "r²SCAN+SOC single point with band energies, 4 runs (16 atoms, 20 k-points): from 13 s (bands at 6 k-points) to 54 s (bands at 52 k-points) on 16 vCPUs (AMD EPYC), summing to 2.1 min.", "Gaussian-process model of a hybrid's correction to the bands, 4 runs: 1 to 3 s each on 4 vCPUs (AMD EPYC), summing to 7 s.", "HSE06+SOC single point with band energies, 3 runs (16 atoms, 8 k-points, light settings): from 2.4 min (bands at 12 k-points) to 3.4 min (bands at 18 k-points) on 16 vCPUs, summing to 8.5 min.", "HSE06+SOC single point with band energies, 3 runs (16 atoms, 8 k-points, light settings): from 20 min (bands at 73 k-points) to 33 min (bands at 102 k-points) on 16 vCPUs (Intel Xeon), summing to 85 min.", "BoltzTraP2, band interpolation and Boltzmann transport, 3 runs (16 atoms, 25 bands): from 18 s (140 irreducible k-points) to 22 s (252 irreducible k-points) on 4 vCPUs (Intel Xeon), summing to 60 s.", "BoltzTraP2, band interpolation and search for valleys (16 atoms, 25 bands, 49 irreducible k-points): 2 s on 4 vCPUs (Intel Xeon).", "Together these used 26 vCPU-hours."]}}